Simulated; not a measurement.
{"formula": "Sr4Bi2O", "space_group": "I4/mmm", "property": "effective masses", "method": {"name": "r²SCAN+rVV10 without spin–orbit coupling or phonons, as the bare bands' conductivity masses, averaged over each edge's carriers at 300 K", "program": "The DFT code and BoltzTraP2 26.3.1", "known_error": "Without spin–orbit coupling, masses in compounds of Tl, Pb, Bi, Po or At can be far off, and in our tests on two lead chalcogenides were about four times the measured ones or more."}, "notes": ["A carrier's mass is the harmonic mean over directions.", "The distance to the next band is the least at one k-point, among the states within 0.1 eV of the edge.", "Spin–orbit coupling on its heavy atoms can change the masses markedly.", "Coordinates of k are in the reciprocal axes of the conventional cell.", "The remaining notes are on the crystal's structure and ground state.", "Without spin–orbit coupling, the gap in r²SCAN+rVV10 of a compound of Pb, Bi or Po can be far wider than the real one, as it is in PbTe and Bi₂Te₃.", "With spin–orbit coupling a gap in r²SCAN+rVV10 is usually too narrow, so it needn't be nearer the real one than the gap without."], "structure": {"cell": {"a": 5, "c": 17.447}, "sites": [["Sr", "4c", 0, 0.5, 0], ["Sr", "4e", 0, 0, 0.1669], ["Bi", "4e", 0, 0, 0.361], ["O", "2a", 0, 0, 0]], "relaxed_in": "r²SCAN+rVV10", "starting_structure": "a calculated one from the Open Quantum Materials Database"}, "values": {"electron_mass_mₑ": 0.26, "electron_masses_by_direction_mₑ": {"in the ab plane": 0.19, "along c": 0.9}, "electron_density_of_states_mass_mₑ": 0.3, "effective_density_of_conduction_states_at_300_K_per_cm3": 4.1e+18, "conduction_bottom_at": "zone-boundary point k = (0, 0, 1)", "distance_to_the_next_conduction_band_eV": 0.31, "hole_mass_mₑ": 0.41, "hole_masses_by_direction_mₑ": {"in the ab plane": 0.3, "along c": 1.3}, "hole_density_of_states_mass_mₑ": 0.82, "effective_density_of_valence_states_at_300_K_per_cm3": 1.9e+19, "valence_top_at": "Γ", "distance_to_the_next_valence_band_eV": 0.0}, "ground_state": {"method": "r²SCAN+rVV10", "program": "dft", "energy_above_hull_meV_per_atom": 0, "magnetic_order": "none"}, "notes_on_the_results": {"notes": ["Two bands meet at the valence top."]}, "run_times": {"this_property": ["r²SCAN+rVV10 single point with band energies, 3 runs (7 atoms, 75 k-points): from 6 s (bands at 1 k-point) to 14 s (bands at 71 k-points) on 4 vCPUs (AMD EPYC), summing to 30 s.", "r²SCAN+rVV10 single point with band energies, 4 runs (7 atoms, 75 k-points): from 8 s (bands at 209 k-points) to 22 s (bands at 320 k-points) on 16 vCPUs, summing to 58 s.", "BoltzTraP2, band interpolation and Boltzmann transport (7 atoms, 5 bands, 400 irreducible k-points): 14 s on 4 vCPUs (AMD EPYC).", "Together these used 18 vCPU-minutes."]}}